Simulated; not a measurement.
{"material": "amorphous Al₆₃Ta₃₇ oxide", "family": "optical oxide films and glasses", "design": {"base": "Al", "second": "Ta", "second_percent": 37, "third": null, "third_percent": 0, "fourth": null, "fourth_percent": 0}, "nominal_atomic_percent": {"Al": 21.95, "O": 65.16, "Ta": 12.89}, "method": "One cell of this glass, which learned potentials quenched from the melt and DFT then relaxed. One cell's values scatter about the glass's. Springs kept the hot anions from pairing. So fast a quench leaves more disorder than a real glass has, and the composition may really crystallise or unmix. VASP then calculated the cells in r²SCAN+rVV10 at one k-point, without spin. A cell counts as relaxed if no force is over 0.15 eV/Å. A learned potential proposes how the ions follow a strain or a field, and directions in which it slides are pinned. That can leave one cell's modulus a fifth too high. The moduli are Voigt's averages, an upper bound. Neighbours are counted within 1.32 times the cation's usual distance to its three nearest anions, and their means are over the cations. The mean bond length averages each kind of bond's median. The formation energy is from the elements' crystals and molecules, whose runs had their own cutoff and k-meshes, with no correction. The electrons' responses are plain r²SCAN's. The spectrum is of independent electrons on a finer mesh, with the empty bands raised by HSE06's shift. Tauc's line is fitted where α is 30,000 to 200,000 per cm, and no gap is given where it ends well below the cells' lowest transitions. The index is at 633 nm, from ε∞ in a finite field, with that spectrum's dispersion.", "check_against_measurements": {"summary": "Against measurements on dense films and bulk glasses of oxides and oxynitrides, this method's mean error, and its root-mean-square error in a change, were: density 1% low and 5% (45 cases); Young's modulus 18% low and 21% (29 cases); index 1% high and 3% (34 cases); dielectric constant κ 3% low and 37% (76 cases); Tauc gap 13% low and 23% (31 cases, and 1 with no value). Over amorphous materials of all sorts, they were 1% high and 2% for 50 bond lengths, and 1% high and 13% for 53 coordination numbers. No formation energy or thermal conductivity was compared.", "properties": {"density": {"bar": "met", "least_change_taken_as_resolved": "12%"}, "Young's modulus": {"bar": "missed, with an error in a change of 21% (23% among films), against a bar of 11% and 64% for predicting no change", "least_change_taken_as_resolved": "26%"}, "refractive index": {"bar": "missed, with an error in a change of 4.1% among films, against a bar of 3.5% and 19% for predicting no change", "least_change_taken_as_resolved": "7%"}, "dielectric constant κ": {"bar": "missed, with an error in a change of 37% (45% among films), against a bar of 15% and 90% for predicting no change", "least_change_taken_as_resolved": "57%"}, "Tauc gap": {"bar": "missed, with an error in a change of 23%, against a bar of 9% and 39% for predicting no change", "least_change_taken_as_resolved": "26%"}, "mean bond length": {"bar": "missed, with an error in a change of 2.7% among films, against a bar of 2% and 22% for predicting no change", "least_change_taken_as_resolved": "4%"}, "mean coordination number": {"bar": "missed, with an error in a change of 13% (15% among films), against a bar of 10% and 69% for predicting no change", "least_change_taken_as_resolved": "17%"}}}, "atoms_in_the_cell": {"Al": 21, "O": 64, "Ta": 13}, "density_g_per_cm3": 5.143, "youngs_modulus_gpa": 92.752, "mean_coordination": 4.765, "mean_bond_length_angstrom": 1.851, "formation_energy_ev_per_atom": -3.101, "static_dielectric_constant": 9.984, "refractive_index": 1.814, "tauc_gap_ev": 5.276, "bulk_modulus_gpa": 68.178, "shear_modulus_gpa": 36.423, "electronic_dielectric_constant": 3.201, "hse06_gap_between_levels_at_gamma_ev": 5.099, "failures": [], "structure_from_the_learned_potential": {"cubic_cell_side_angstrom": 10.863, "positions_angstrom": {"Al": [[0.209, 0.504, 3.655], [6.119, 3.082, 2.953], [10.612, 7.189, 1.338], [7.039, 4.781, 8.287], [6.441, 5.36, 5.539], [9.922, 4.324, 0.527], [4.025, 6.75, 4.227], [1.885, 10.463, 7.111], [7.07, 10.09, 7.918], [7.368, 9.323, 10.75], [8.031, 6.299, 0.234], [7.409, 3.589, 10.772], [5.641, 7.58, 1.756], [4.127, 4.21, 6.486], [7.112, 0.863, 1.428], [4.313, 10.106, 1.123], [6.077, 2.296, 7.286], [2.873, 2.556, 8.387], [9.97, 10.35, 0.939], [7.775, 1.36, 9.195], [3.069, 3.878, 3.331]], "O": [[8.088, 7.857, 10.455], [7.108, 5.243, 10.017], [10.726, 6.905, 4.806], [0.514, 9.621, 3.789], [7.728, 1.797, 0.076], [2.961, 4.301, 7.815], [7.145, 1.641, 2.991], [2.911, 3.852, 1.397], [2.557, 5.448, 10.166], [10.796, 8.817, 0.727], [2.008, 1.392, 7.081], [8.573, 4.581, 7.424], [9.215, 3.64, 9.962], [8.369, 4.401, 1.43], [0.161, 0.052, 10.398], [2.223, 10.168, 8.764], [5.091, 7.871, 3.4], [3.801, 10.074, 2.785], [3.017, 10.323, 5.734], [7.017, 6.522, 1.76], [5.948, 8.864, 8.517], [5.94, 4.084, 6.765], [10.79, 0.701, 1.915], [6.489, 10.108, 3.956], [1.404, 6.731, 1.649], [1.668, 1.374, 4.219], [8.218, 10.313, 1.202], [6.571, 6.301, 7.384], [6.366, 0.795, 8.14], [4.646, 5.843, 5.637], [5.051, 8.567, 5.902], [3.644, 5.533, 3.049], [5.298, 0.756, 0.946], [1.192, 7.619, 9.291], [4.388, 2.693, 2.906], [6.826, 3.059, 8.878], [3.354, 3.448, 5.085], [1.417, 2.343, 9.475], [2.724, 7.839, 4.627], [0.028, 3.58, 6.382], [4.775, 0.843, 4.833], [7.111, 1.936, 5.842], [0.708, 9.266, 6.633], [7.52, 6.538, 4.776], [7.958, 10.385, 9.445], [0.364, 4.811, 8.76], [6.603, 4.422, 3.939], [9.5, 0.689, 4.424], [1.387, 4.383, 3.812], [4.377, 6.845, 0.811], [1.369, 5.995, 6.524], [3.573, 7.001, 8.093], [7.773, 10.145, 6.329], [4.26, 2.299, 7.109], [4.0, 2.596, 9.834], [2.937, 9.322, 0.316], [5.808, 9.116, 0.833], [5.941, 3.398, 1.075], [9.905, 6.042, 0.225], [9.209, 1.765, 8.188], [9.44, 6.993, 2.609], [2.661, 1.218, 0.948], [0.3, 3.262, 1.054], [9.509, 4.643, 4.145]], "Ta": [[1.809, 5.92, 8.393], [7.709, 0.49, 4.884], [5.181, 7.573, 7.438], [4.238, 2.482, 0.782], [1.433, 9.248, 10.151], [8.211, 5.746, 3.25], [9.903, 3.504, 8.073], [4.673, 9.792, 4.39], [2.897, 5.806, 1.071], [0.259, 4.973, 5.108], [3.106, 1.5, 5.428], [0.981, 8.353, 5.028], [0.988, 1.709, 0.3]]}}, "structure_relaxed_by_dft": {"cubic_cell_side_angstrom": 10.838, "positions_angstrom": {"Al": [[0.22, 0.504, 3.64], [6.098, 3.087, 2.947], [10.597, 7.184, 1.34], [7.036, 4.764, 8.271], [6.436, 5.358, 5.546], [9.912, 4.31, 0.545], [4.015, 6.73, 4.22], [1.884, 10.439, 7.098], [7.037, 10.052, 7.89], [7.344, 9.29, 10.719], [8.035, 6.268, 0.252], [7.401, 3.569, 10.748], [5.633, 7.557, 1.751], [4.116, 4.212, 6.481], [7.086, 0.844, 1.433], [4.294, 10.074, 1.113], [6.059, 2.289, 7.271], [2.84, 2.557, 8.363], [9.937, 10.328, 0.926], [7.747, 1.342, 9.176], [3.053, 3.855, 3.32]], "O": [[8.1, 7.834, 10.475], [7.113, 5.224, 9.997], [10.676, 6.89, 4.787], [0.53, 9.599, 3.787], [7.702, 1.777, 0.082], [2.932, 4.295, 7.791], [7.131, 1.653, 2.983], [2.904, 3.832, 1.384], [2.534, 5.437, 10.142], [10.78, 8.807, 0.723], [1.998, 1.393, 7.053], [8.571, 4.542, 7.41], [9.216, 3.6, 9.96], [8.352, 4.399, 1.428], [0.135, 0.066, 10.357], [2.236, 10.182, 8.753], [5.083, 7.848, 3.392], [3.773, 10.049, 2.769], [3.003, 10.302, 5.711], [6.994, 6.49, 1.763], [5.937, 8.822, 8.523], [5.924, 4.079, 6.767], [10.759, 0.707, 1.9], [6.477, 10.088, 3.904], [1.414, 6.736, 1.665], [1.675, 1.392, 4.18], [8.192, 10.281, 1.201], [6.587, 6.284, 7.366], [6.327, 0.782, 8.119], [4.64, 5.854, 5.649], [5.065, 8.57, 5.9], [3.651, 5.507, 3.044], [5.285, 0.743, 0.944], [1.174, 7.612, 9.246], [4.372, 2.666, 2.904], [6.817, 3.039, 8.863], [3.362, 3.464, 5.07], [1.366, 2.359, 9.429], [2.736, 7.831, 4.624], [0.064, 3.565, 6.371], [4.789, 0.831, 4.847], [7.094, 1.949, 5.831], [0.701, 9.242, 6.642], [7.496, 6.549, 4.777], [7.926, 10.347, 9.416], [0.339, 4.832, 8.736], [6.573, 4.424, 3.944], [9.484, 0.691, 4.409], [1.382, 4.377, 3.782], [4.383, 6.822, 0.795], [1.37, 6.011, 6.484], [3.561, 6.985, 8.074], [7.731, 10.124, 6.297], [4.243, 2.305, 7.092], [3.97, 2.594, 9.799], [2.936, 9.273, 0.308], [5.793, 9.086, 0.829], [5.926, 3.392, 1.076], [9.909, 6.021, 0.233], [9.19, 1.731, 8.182], [9.409, 6.994, 2.594], [2.65, 1.202, 0.921], [0.321, 3.268, 1.086], [9.47, 4.613, 4.138]], "Ta": [[1.8, 5.922, 8.371], [7.682, 0.508, 4.855], [5.177, 7.541, 7.419], [4.223, 2.464, 0.771], [1.423, 9.236, 10.122], [8.188, 5.744, 3.253], [9.908, 3.463, 8.062], [4.663, 9.755, 4.365], [2.895, 5.796, 1.077], [0.258, 4.959, 5.089], [3.111, 1.511, 5.41], [0.981, 8.324, 5.038], [0.967, 1.714, 0.299]]}}, "run_times": ["melt and quench on the learned potential PET-MAD-S 1.6 (with VASP's single points, to correct its pressure), 6 runs (98 to 103 atoms): 6,214 to 7,373 s each on 4 vCPUs (AMD EPYC).", "r²SCAN+rVV10 relaxation in VASP, 6 runs (98 to 103 atoms): 362 to 967 s each on 16 vCPUs (AMD EPYC, Intel Xeon).", "r²SCAN response to a field in VASP, 4 runs (98 to 103 atoms): 915 to 1,915 s each on 16 vCPUs (AMD EPYC, Intel Xeon).", "r²SCAN+rVV10 force constants in VASP, 4 runs (98 to 103 atoms): 480 to 838 s each on 16 vCPUs (AMD EPYC).", "r²SCAN+rVV10 elastic constants in VASP, 6 runs (98 to 103 atoms): 790 to 1,431 s each on 16 vCPUs (AMD EPYC, Intel Xeon).", "HSE06 levels in VASP, 4 runs (98 to 103 atoms): 125 to 247 s each on 16 vCPUs (AMD EPYC).", "r²SCAN optical spectrum in VASP, 4 runs (98 to 103 atoms): 457 to 801 s each on 16 vCPUs (AMD EPYC, Intel Xeon)."]}